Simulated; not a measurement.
{"formula": "Cs3Al2F9", "space_group": "P6_3/mmc", "property": "elastic stiffness", "method": {"name": "r²SCAN, from the stresses under strains of about 1% with the atoms relaxed, at 0 K", "program": "dft", "known_error": "In our tests of r²SCAN on semiconductors and insulators without moments, the bulk modulus was typically 6% from the measured one (167 crystals), and the shear modulus 4%, mostly too high (57)."}, "notes": ["The constants are the independent ones, in Voigt's notation, with x along a and y in the plane of a and b.", "The first three moduli are a polycrystal's, as Hill's means of Reuss's and Voigt's bounds, and they give the sound speeds and the Debye temperature. The hydrostatic bulk modulus is a single crystal's, in the limit of zero pressure. The minimum conductivity is Cahill's estimate of what vibrations alone would carry in the same solid fully disordered, at high temperature, and isn't the crystal's.", "An elastically stable crystal can still have unstable vibrations.", "The remaining notes are on the crystal's structure and ground state.", "The gap of a halide in r²SCAN is typically 25 to 35% too narrow, by our tests."], "structure": {"cell": {"a": 6.252, "c": 14.503}, "sites": [["Cs", "2c", "1/3", "2/3", 0.25], ["Cs", "4f", "1/3", "2/3", 0.5645], ["Al", "4e", 0, 0, 0.1562], ["F", "6h", 0.874, 0.748, 0.25], ["F", "12k", 0.1415, 0.283, 0.0992]], "relaxed_in": "r²SCAN", "starting_structure": "a measured one from the Crystallography Open Database"}, "values": {"bulk_modulus_GPa": 26.3, "shear_modulus_GPa": 12.2, "young_modulus_GPa": 31.7, "poisson_ratio": 0.3, "elastically_stable": true, "elastic_constants_GPa": {"C11": 48.3, "C12": 27.0, "C13": 13.8, "C33": 37.1, "C44": 12.4}, "density_g_per_cm3": 4.22, "hydrostatic_bulk_modulus_GPa": 25.6, "bulk_modulus_bounds_GPa": [25.6, 27.0], "shear_modulus_bounds_GPa": [12.0, 12.4], "universal_anisotropy_index": 0.19, "bulk_over_shear_modulus": 2.15, "young_moduli_along_x_y_z_GPa": [32.1, 32.1, 32.0], "linear_compressibilities_along_x_y_z_per_TPa": [9.66, 9.66, 19.8], "longitudinal_sound_speed_km_per_s": 3.18, "transverse_sound_speed_km_per_s": 1.7, "mean_sound_speed_km_per_s": 1.9, "debye_temperature_K": 218, "minimum_lattice_thermal_conductivity_W_per_m_K": 0.54}, "ground_state": {"method": "r²SCAN", "program": "dft", "energy_above_hull_meV_per_atom": 0, "magnetic_order": "none"}, "run_times": {"this_property": ["r²SCAN relaxation in a fixed cell for the elastic constants, 5 runs (28 atoms, 50 k-points): from 12 s (2 steps) to 33 s (6 steps) on 16 vCPUs (AMD EPYC), summing to 1.8 min."]}}